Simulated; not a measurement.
{"material": "amorphous SiO₂/largely crystalline HfO₂ with an oxide layer of 75% Ag and 25% Be", "family": "dipole layers between amorphous silica and largely crystalline hafnia", "design": {"dopant": "Be", "codopant": "Ag", "share": 75}, "added_cations_1e14_per_cm2": {"Ag": 5.44, "Be": 1.81}, "method": "Learned potentials made this structure. NEP89 quenched the two films, and PET-MAD relaxed them, and then, with every mass set to 25 u, melted the middle of the stack at 5000 K, held it at 3200 K for 4.5 ps, cooled it to 1400 K in 9 ps and then to 100 K, and relaxed it. r²SCAN at 500 eV (PAW, Γ point, dipole correction) then relaxed it for up to 12 steps, towards 0.12 eV/Å. Atoms tagged 0 stayed where the potentials put them, and those tagged 2 moved as one body. The undoped stacks' and crystalline oxides' values were calculated beforehand in the DFT code, with the same PAW files. A threshold shift is the vacuum step of a blank, which is the same stack with a layer of HfO₂, less this stack's.", "check_against_measurements": "This method missed its check: for six elements, differences between mean shifts were 0.32 V off, where 0.25 was allowed and predicting no change gives 0.44. That supports a large change's direction, and not its size. The other quantities are unchecked. No measured shift was compared for Ag. No measured shift was compared for Be.", "limits": "There is no silicon channel, gate metal or fixed charge, and the layer was put at the interface by hand. The potentials have no explicit long-range electrostatics. PET-MAD's energies favour large dipoles more than r²SCAN's do, so it probably exaggerates differences between layers. The slab's free faces can set its gap. The melt's height is fixed by an assumed volume for each oxide, which the added thickness mostly repeats.", "note": "This is one small glass. Its step scatters from glass to glass by 0.6 to 1.2 V, depending on the layer, so only the mean of many is a prediction. A state's shares are as the DFT code divides it among the atoms, and another division would give other shares.", "zero_of_the_shifts": "The blank only adds HfO₂ to HfO₂, which should shift nothing, yet its vacuum step lies 0.26 ± 0.05 V from that of the stack with no layer, for an unknown cause. So the zero of these shifts is unsure by about that much, and those from the blank were mostly more negative than the measured ones.", "threshold_shift_of_all_cells_V": {"mean": -0.872, "standard_error": 0.078, "cells": 122, "mean_from_the_stack_with_no_layer": -0.612}, "r2SCAN": {"vacuum_step_hafnia_less_silica_eV": 0.605, "slab_gap_eV": 2.529, "highest_filled_state_shares": {"O": 0.44, "Si": 0.01, "Hf": 0.01, "Be": 0.0, "Ag": 0.53}, "lowest_empty_state_shares": {"O": 0.49, "Si": 0.13, "Hf": 0.02, "Be": 0.0, "Ag": 0.37}, "threshold_shift_V": -1.555, "largest_force_left_eV_per_angstrom": 0.07, "dopants": {"Ag": {"effective_coordination_number": 3.03, "oxygen_bond_angstrom": 2.297, "share_of_its_oxygens_on_Si": 0.73, "share_of_its_oxygens_on_Hf": 0.53}, "Be": {"effective_coordination_number": 3.42, "oxygen_bond_angstrom": 1.586, "share_of_its_oxygens_on_Si": 0.43, "share_of_its_oxygens_on_Hf": 0.57}}, "Si_O_Si_bridges": 41, "oxygens_on_one_Si": 13, "O_O_bonds": 0}, "structure_from_the_learned_potentials": {"cell_angstrom": [10.5, 10.5, 28.0], "elements": "O O O O Si O O Si O O O Si O O Si O O Si O O O O O O O O O O Si O Si O Si O O Si O Si O O O O Si O Si O O Si O O Si Si Si O O Si O O O O O Si Si O Si Si O Si Si Si O O O O O O O O O O Hf Hf Hf Hf Hf O Hf O O Hf Hf O O O O O O O O Hf O O O Hf Hf O Hf O O Hf Hf O Hf O O Hf O O O O O O Hf O O Hf Hf Hf O O Hf Hf Hf O Hf O O O O O O O O O O Be O Ag Ag Ag Be O Ag O Ag O Ag", "tags": "0100001010110000100011001011011001110111011010101010100011111110001101102121212122212111221212222211221212211112222121111221121121112222111112211111111111111", "positions_angstrom": [[1.927, 1.31, 7.513], [6.317, 6.978, 14.901], [3.949, 4.829, 5.742], [0.362, 1.265, 5.392], [1.901, 1.433, 5.88], [4.692, 8.739, 5.258], [5.994, 5.39, 12.929], [2.369, 4.428, 5.872], [8.866, 3.022, 15.868], [0.579, 6.617, 7.316], [2.285, 2.44, 19.093], [5.16, 5.129, 11.58], [9.398, 4.539, 7.093], [5.057, 4.369, 7.943], [8.849, 8.543, 5.938], [2.846, 0.21, 5.366], [0.63, 9.577, 11.932], [0.757, 1.27, 8.63], [10.086, 7.746, 5.216], [2.122, 8.178, 5.737], [7.388, 1.587, 14.258], [1.566, 2.848, 13.883], [7.41, 8.107, 5.305], [7.438, 3.297, 8.318], [5.325, 2.519, 9.706], [5.612, 6.641, 6.552], [4.692, 7.872, 9.301], [2.23, 8.1, 10.354], [5.364, 5.053, 6.512], [1.409, 4.211, 11.702], [3.996, 2.694, 10.624], [6.166, 9.104, 7.376], [8.04, 3.655, 6.841], [2.833, 3.374, 9.729], [0.503, 4.988, 9.422], [9.279, 7.484, 8.87], [9.86, 1.13, 7.825], [8.529, 1.511, 15.422], [3.678, 1.186, 11.15], [0.508, 2.434, 9.726], [2.357, 2.89, 5.318], [8.591, 6.201, 9.354], [5.37, 5.751, 14.443], [6.804, 4.389, 6.031], [1.323, 3.775, 10.181], [1.598, 4.3, 7.328], [4.252, 9.088, 11.612], [5.981, 8.136, 6.068], [6.03, 0.516, 12.153], [1.528, 5.65, 5.117], [4.872, 0.05, 11.141], [9.491, 1.085, 6.238], [6.076, 3.795, 9.071], [8.904, 10.156, 5.786], [3.611, 9.394, 7.564], [0.962, 7.053, 5.798], [4.332, 3.749, 11.801], [10.195, 8.313, 9.825], [6.08, 9.904, 14.537], [1.135, 10.421, 9.459], [6.192, 4.873, 10.31], [6.023, 0.816, 13.794], [3.802, 7.806, 10.653], [8.875, 8.168, 7.512], [4.966, 9.235, 8.455], [0.256, 5.11, 7.831], [4.13, 6.366, 11.286], [0.843, 4.185, 13.265], [3.306, 9.262, 5.964], [0.965, 9.148, 10.437], [5.32, 10.337, 9.581], [8.444, 2.309, 6.018], [2.48, 6.502, 22.821], [4.517, 8.574, 16.623], [2.476, 1.252, 22.824], [0.597, 5.006, 17.272], [5.978, 8.942, 22.879], [9.374, 10.468, 19.144], [4.225, 1.292, 20.869], [2.495, 10.467, 19.194], [9.478, 5.13, 21.349], [4.228, 2.545, 22.453], [0.729, 7.794, 22.451], [5.947, 4.377, 17.487], [7.727, 7.795, 22.451], [2.064, 7.861, 15.149], [0.875, 6.519, 18.738], [8.046, 0.596, 16.782], [7.727, 1.294, 20.869], [0.728, 2.544, 22.452], [0.795, 1.114, 18.674], [2.479, 8.942, 22.883], [9.739, 4.127, 13.028], [0.73, 4.016, 21.063], [0.724, 1.293, 20.867], [2.478, 3.693, 22.881], [9.477, 6.499, 22.821], [7.725, 6.544, 20.866], [1.14, 2.123, 16.816], [9.308, 4.033, 17.546], [5.976, 6.501, 22.821], [9.478, 3.69, 22.874], [1.214, 5.557, 14.069], [2.48, 10.38, 21.354], [9.24, 9.257, 17.27], [5.978, 1.252, 22.824], [5.978, 5.131, 21.35], [4.686, 1.643, 14.126], [9.678, 7.7, 18.404], [7.83, 6.698, 18.763], [2.634, 9.163, 16.573], [7.728, 9.267, 21.063], [5.978, 10.381, 21.354], [9.479, 8.939, 22.875], [5.979, 3.692, 22.878], [7.8, 1.314, 18.78], [4.226, 6.542, 20.864], [1.962, 0.208, 15.064], [7.295, 8.43, 17.792], [8.752, 8.49, 15.512], [6.105, 5.587, 19.072], [4.228, 4.015, 21.064], [4.228, 7.793, 22.451], [7.291, 3.082, 18.048], [3.198, 3.765, 15.976], [7.728, 2.545, 22.452], [3.047, 1.966, 15.188], [4.066, 1.294, 18.731], [4.228, 9.265, 21.065], [5.788, 4.574, 15.486], [2.303, 3.828, 17.689], [6.323, 8.584, 15.95], [9.48, 10.38, 21.352], [0.732, 9.267, 21.065], [2.478, 5.13, 21.351], [7.728, 4.017, 21.062], [3.686, 0.782, 16.839], [7.886, 5.487, 17.15], [4.485, 3.227, 18.164], [0.569, 10.17, 17.11], [9.408, 5.326, 19.259], [9.478, 1.248, 22.824], [0.727, 6.541, 20.867], [1.93, 7.884, 17.919], [9.662, 2.462, 18.738], [0.682, 0.768, 15.849], [9.876, 0.782, 14.959], [8.973, 5.167, 11.291], [2.588, 9.115, 13.368], [9.815, 9.21, 13.678], [2.416, 6.454, 14.559], [2.398, 5.248, 19.169], [8.083, 4.74, 14.327], [3.841, 6.074, 14.275], [0.922, 1.115, 12.701], [5.97, 0.507, 19.115], [10.053, 6.768, 14.933]]}, "structure_after_r2SCAN": {"cell_angstrom": [10.5, 10.5, 28.0], "elements": "O O O O Si O O Si O O O Si O O Si O O Si O O O O O O O O O O Si O Si O Si O O Si O Si O O O O Si O Si O O Si O O Si Si Si O O Si O O O O O Si Si O Si Si O Si Si Si O O O O O O O O O O Hf Hf Hf Hf Hf O Hf O O Hf Hf O O O O O O O O Hf O O O Hf Hf O Hf O O Hf Hf O Hf O O Hf O O O O O O Hf O O Hf Hf Hf O O Hf Hf Hf O Hf O O O O O O O O O O Be O Ag Ag Ag Be O Ag O Ag O Ag", "tags": "0100001010110000100011001011011001110111011010101010100011111110001101102121212122212111221212222211221212211112222121111221121121112222111112211111111111111", "positions_angstrom": [[1.927, 1.31, 7.513], [6.169, 6.93, 14.954], [3.949, 4.829, 5.742], [0.362, 1.265, 5.392], [1.901, 1.433, 5.88], [4.692, 8.739, 5.258], [5.969, 5.418, 12.898], [2.369, 4.428, 5.872], [8.73, 2.899, 15.822], [0.579, 6.617, 7.316], [2.131, 2.305, 19.05], [5.127, 5.129, 11.57], [9.398, 4.539, 7.093], [5.057, 4.369, 7.943], [8.849, 8.543, 5.938], [2.846, 0.21, 5.366], [0.651, 9.531, 11.93], [0.757, 1.27, 8.63], [10.086, 7.746, 5.216], [2.122, 8.178, 5.737], [7.244, 1.493, 14.224], [1.428, 2.813, 13.87], [7.41, 8.107, 5.305], [7.438, 3.297, 8.318], [5.294, 2.518, 9.681], [5.612, 6.641, 6.552], [4.7, 7.865, 9.283], [2.199, 8.074, 10.267], [5.364, 5.053, 6.512], [1.324, 4.198, 11.711], [3.966, 2.7, 10.604], [6.166, 9.104, 7.376], [8.04, 3.655, 6.841], [2.804, 3.415, 9.731], [0.482, 4.996, 9.417], [9.216, 7.503, 8.899], [9.86, 1.13, 7.825], [8.394, 1.394, 15.371], [3.618, 1.184, 11.082], [0.496, 2.442, 9.706], [2.357, 2.89, 5.318], [8.514, 6.219, 9.358], [5.288, 5.689, 14.413], [6.804, 4.389, 6.031], [1.288, 3.784, 10.192], [1.598, 4.3, 7.328], [4.191, 9.082, 11.551], [5.981, 8.136, 6.068], [5.963, 0.494, 12.112], [1.528, 5.65, 5.117], [4.807, 0.049, 11.103], [9.491, 1.085, 6.238], [6.071, 3.791, 9.075], [8.904, 10.156, 5.786], [3.611, 9.394, 7.564], [0.962, 7.053, 5.798], [4.318, 3.737, 11.786], [10.148, 8.328, 9.832], [5.873, 9.818, 14.468], [1.115, 10.413, 9.449], [6.168, 4.871, 10.303], [5.88, 0.746, 13.76], [3.762, 7.785, 10.606], [8.875, 8.168, 7.512], [4.966, 9.235, 8.455], [0.256, 5.11, 7.831], [4.08, 6.346, 11.236], [0.73, 4.166, 13.269], [3.306, 9.262, 5.964], [0.95, 9.134, 10.427], [5.304, 10.351, 9.557], [8.444, 2.309, 6.018], [2.31, 6.345, 22.746], [4.372, 8.555, 16.647], [2.306, 1.096, 22.749], [0.434, 4.868, 17.208], [5.808, 8.785, 22.805], [9.213, 10.325, 19.069], [4.055, 1.135, 20.795], [2.337, 10.316, 19.074], [9.309, 4.974, 21.275], [4.058, 2.388, 22.379], [0.559, 7.637, 22.377], [5.772, 4.232, 17.418], [7.557, 7.638, 22.376], [2.02, 7.836, 15.059], [0.698, 6.368, 18.671], [7.89, 0.458, 16.7], [7.557, 1.138, 20.794], [0.558, 2.387, 22.378], [0.638, 0.994, 18.617], [2.309, 8.785, 22.808], [9.625, 4.136, 13.037], [0.56, 3.859, 20.989], [0.554, 1.136, 20.793], [2.308, 3.536, 22.806], [9.307, 6.342, 22.747], [7.555, 6.387, 20.792], [1.018, 2.015, 16.749], [9.146, 3.899, 17.505], [5.806, 6.344, 22.747], [9.308, 3.533, 22.8], [1.14, 5.522, 14.066], [2.31, 10.224, 21.28], [9.113, 9.114, 17.242], [5.808, 1.095, 22.749], [5.808, 4.974, 21.276], [4.533, 1.574, 14.04], [9.512, 7.548, 18.353], [7.657, 6.558, 18.698], [2.472, 9.089, 16.562], [7.558, 9.11, 20.989], [5.808, 10.224, 21.279], [9.309, 8.782, 22.8], [5.809, 3.536, 22.804], [7.632, 1.176, 18.712], [4.056, 6.385, 20.79], [1.821, 0.136, 14.994], [7.159, 8.316, 17.745], [8.648, 8.414, 15.454], [5.94, 5.436, 18.986], [4.058, 3.858, 20.99], [4.058, 7.636, 22.377], [7.124, 2.942, 17.981], [3.123, 3.677, 15.967], [7.558, 2.388, 22.378], [2.913, 1.898, 15.148], [3.92, 1.159, 18.674], [4.058, 9.108, 20.99], [5.696, 4.47, 15.399], [2.154, 3.698, 17.651], [6.158, 8.56, 15.95], [9.31, 10.223, 21.277], [0.562, 9.11, 20.99], [2.308, 4.973, 21.277], [7.558, 3.86, 20.988], [3.553, 0.711, 16.759], [7.728, 5.355, 17.076], [4.343, 3.082, 18.155], [0.418, 10.074, 17.028], [9.235, 5.182, 19.189], [9.308, 1.091, 22.75], [0.557, 6.384, 20.792], [1.717, 7.728, 17.795], [9.498, 2.317, 18.671], [0.542, 0.675, 15.791], [9.75, 0.7, 14.874], [8.862, 5.206, 11.332], [2.707, 9.179, 13.378], [9.764, 9.112, 13.633], [2.354, 6.42, 14.494], [2.234, 5.119, 19.1], [8.046, 4.776, 14.472], [3.762, 5.989, 14.189], [0.769, 1.073, 12.719], [5.811, 0.358, 19.034], [10.024, 6.741, 14.976]]}, "run_times": ["melt and quench of 2 cells with the learned potential PET-MAD, 64 runs (157 atoms): 2,013 to 5,368 s each on 4 vCPUs (AMD EPYC, Intel Xeon).", "r²SCAN relaxation, 124 runs (157 atoms): 107 to 749 s each on 16 vCPUs (AMD EPYC, Intel Xeon).", "HSE06 single point, 4 runs (157 atoms): 592 to 692 s each on 16 vCPUs (AMD EPYC)."]}